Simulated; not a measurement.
{"step": "cyclo[C(CH(CH2)(CH3))CHCC(CH3)(O)CHCH]* → cyclo[C(CH(CH2)2)CHCC(CH3)(O)CHCH]* + H*", "face": "Ru(10-15)", "about": "Part of a network of reactions for the thermal atomic layer deposition of Ru on itself. The slab was cut from the crystal at rev-vdW-DF2's lattice (a = 2.711, c = 4.276 Å), and is 7.2 Å thick, with its lowest 50% of atoms held. It has narrow (0001) terraces, between steps of both close-packed sorts. In rev-vdW-DF2's tests of this slab with Cl, CO and an adatom, a finer k-mesh than the energies' moved an energy of adsorption by up to 0.01 eV (0.6%), a wider cell (where the site was the same) by 0.01 eV (0.6%), and more held layers by 0.13 eV (7.0%), where the percentages are of those energies' mean size.", "method": "Plane-wave PAW DFT in our DFT code. rev-vdW-DF2 made the structures and vibrations, from starts that learned potentials proposed, and r²SCAN+rVV10, optB88-vdW and RPBE are single points on those structures. optB88-vdW is close kin to rev-vdW-DF2, so their agreement shows little, and RPBE has no dispersion, so it binds large fragments too weakly. A star marks what is adsorbed. Each fragment is alone in its cell on a clean face, where a film that grows is crowded and rough. Energies are electronic, with no zero-point energy unless they say so. The slab is Ru100, with its lowest 50 atoms held, in a cell of 1.69 nm² by 25 Å, with a dipole correction. Its k-mesh is 2×2 shifted for structures and 2×2 shifted for energies, which are extrapolated from a Gaussian smearing of 0.2 eV. Each energy had a search for lower electronic states. rev-vdW-DF2's also tested for a magnet, and the other methods have spin only where it found one. Wavenumbers are with the slab held still, so by the reduced mass the stretch of a bond to one of its atoms is too low, by up to about half where that atom is much the lighter. Reactants and products are each at their lowest found, and apart, from runs that aren't among those timed here. Atoms count as bonded within 1.22 times the sum of their covalent radii plus 0.1 Å, and hollows of different stacking aren't told apart.", "search": "The learned potential PET-MAD began 18 scans and 40 guesses with the bonds half made, and refined the lowest, which it also tried at 24 other places. Another learned potential climbed from 32 copies of the lowest tops. DFT tried 2 of the lowest paths, and a lower one may exist. Moves between sites and conformers are taken to be faster than the step. One calculator jumped between all these structures, which is the likely cause of any warning on its trajectory's energy.", "known_errors": ["Against 15 barriers of small molecules on Ru, Rh, Ir and NiAl, derived from measurements (three are those of functionals that match molecular beams, one of them RPBE), the mean absolute error was 0.41 eV (46% of the mean size) in rev-vdW-DF2, 0.50 (55%) in r²SCAN+rVV10, 0.35 (39%) in optB88-vdW and 0.16 (18%) in RPBE. On average rev-vdW-DF2 put the 7 from the gas 0.56 eV (77%) too low, the 5 splittings on the surface 0.29 eV (31%) too low and the 3 recombinations 0.28 eV (22%) too high. In rev-vdW-DF2, 29 differences between them of over 0.2 eV (0.87 on average) were 58% off, and 86% had the right sign. So rev-vdW-DF2 missed our pass mark (0.2 eV and 25%, with differences under 50% off and 85% right in sign). RPBE met it. Trends between faces are barely tested. No measured case had a halogen, a precursor or a large ligand, or was on Mo or a silicide.", "A random 162 steps were searched again on PET-MAD alone, about three times as hard and from another seed. In rev-vdW-DF2 its top was over 0.1 eV lower (about 14% of a typical barrier) in 24, and that much higher in 11. Only 10 of the lower ones were converged saddles that lead to the products, and those were at most 0.5 eV lower.", "As a test of the program alone, VASP made r²SCAN+rVV10 single points on the same structures for 1099 steps of smaller fragments without spin. Its barriers differed from our DFT code's by a mean 0.004 eV (0.6% of their mean size), and by at most 0.03."], "outcome": "The top is a saddle that was converged on DFT's forces, with a negative curvature along its mode. DFT relaxations from its two sides gave the structures before and after it. Those could stop at 0.05 eV/Å, so either may be a shelf and no true minimum.", "top_above_the_reactants_eV": {"rev-vdW-DF2": 0.79, "r²SCAN+rVV10": 0.77, "optB88-vdW": 0.91, "RPBE": 1.17, "range": "0.40 eV, 44% of their mean size (0.14 eV without RPBE)"}, "reaction_energy_eV": {"rev-vdW-DF2": 0.02, "r²SCAN+rVV10": -0.05, "optB88-vdW": 0.1, "RPBE": 0.38, "range": "0.43 eV, 313% of their mean size (0.15 eV without RPBE)", "signs": "differ"}, "rates": {"about": "By transition-state theory, at kT/h over the highest in free energy of the top and the two sides, with no tunnelling, diffusion or count of equivalent paths. Where two fragments meet, a constant is per site, and is to be multiplied by both coverages. The adsorbate's atoms vibrate harmonically on a rigid slab, with imaginary modes and those under 50 cm⁻¹ raised to that, which understates the entropy of what is loosely bound.", "°C": [200, 300, 400], "forward": {"rev-vdW-DF2_zero_point_change_to_the_top_eV": -0.17, "rev-vdW-DF2_prefactor_over_the_top_at_300_°C_per_s": "1.7e+12", "log10_rate_constant_per_s": {"rev-vdW-DF2": [5.6, 6.8, 7.7], "r²SCAN+rVV10": [5.8, 7.0, 7.8], "optB88-vdW": [4.3, 5.8, 6.8], "RPBE": [1.6, 3.5, 4.8], "range": [4.2, 3.5, 3.0], "range_without_RPBE": [1.5, 1.2, 1.0]}}, "backward": {"rev-vdW-DF2_zero_point_change_to_the_top_eV": -0.01, "rev-vdW-DF2_prefactor_over_the_top_at_300_°C_per_s": "9.6e+12", "log10_rate_constant_per_s": {"rev-vdW-DF2": [5.0, 6.4, 7.4], "r²SCAN+rVV10": [4.3, 5.9, 7.0], "optB88-vdW": [4.4, 6.0, 7.1], "RPBE": [4.7, 6.2, 7.2], "range": [0.7, 0.5, 0.4], "range_without_RPBE": [0.7, 0.5, 0.4]}}}, "in_rev-vdW-DF2": {"apart": {"cyclo[C(CH(CH2)(CH3))CHCC(CH3)(O)CHCH]*": "C to 1 Ru (×5); C to 2 Ru; O to 2 Ru", "cyclo[C(CH(CH2)2)CHCC(CH3)(O)CHCH]*": "C to 1 Ru (×6); C to 2 Ru; O to 2 Ru", "H*": "H to 2 Ru"}, "along_the_path": {"before": {"eV_against_the_top_on_the_structures_mesh": -0.71, "parting_C6–H8_Å": 1.11, "bonded": "C to 1 Ru (×5); C to 2 Ru; O to 2 Ru"}, "top": {"eV_against_the_top_on_the_structures_mesh": 0.0, "parting_C6–H8_Å": 1.56, "bonded": "C to 1 Ru (×6); H to 1 Ru; C to 2 Ru; O to 2 Ru"}, "after": {"eV_against_the_top_on_the_structures_mesh": -0.44, "parting_C6–H8_Å": 2.39, "bonded": "C to 1 Ru (×6); H to 3 Ru; C to 2 Ru; O to 2 Ru"}}, "at_the_top": {"bonds_to_the_slab_Å": {"C1–Ru(s)": [2.11], "C6–Ru(s)": [2.32], "H8–Ru(s)": [1.69], "C10–Ru(s)": [2.17], "C11–Ru(s)": [2.54], "C13–Ru(s)": [2.05, 2.14], "O19–Ru(s)": [2.06, 2.14], "C20–Ru(s)": [2.18], "C22–Ru(s)": [2.49]}, "own_bonds_Å": {"C1–C4": 1.53, "C4–C6": 1.54, "C4–C10": 1.53, "C10–C11": 1.44, "C11–C13": 1.44, "C13–C14": 1.52, "C14–C15": 1.53, "C14–O19": 1.45, "C14–C20": 1.52, "C10–C22": 1.46, "C20–C22": 1.44}, "bader_charge_e": -1.44, "bader_charges_e": {"C1": -0.2, "C4": 0.09, "C6": -0.16, "C10": -0.1, "C11": -0.12, "C13": -0.3, "C14": 0.49, "C15": 0.02, "O19": -0.96, "C20": -0.12, "C22": -0.13}, "work_function_eV": {"clean": 4.87, "with_it": 4.37}, "d_band_centre_of_the_bonded_atoms_when_clean_eV": -1.46, "largest_move_of_a_slab_atom_Å": 0.12, "wavenumbers_cm-1": "962i 105 137 170 184 213 243 250 279 289 309 319 350 380 405 427 457 486 500 522 540 573 597 610 633 715 717 739 773 797 852 858 879 918 954 968 1011 1026 1034 1049 1080 1086 1111 1153 1166 1198 1214 1250 1253 1303 1314 1339 1384 1385 1410 1421 1426 1746 2762 2794 2858 2896 2907 2928 2934 2992 2992 3002 3015", "structure_Å": "C1 0.00 0.00 1.99; H2 0.16 -0.96 2.51; H3 -0.84 0.50 2.51; C4 1.29 0.82 2.03; H5 1.54 1.06 3.10; C6 2.46 -0.03 1.51; H7 3.43 0.40 1.82; H8 3.25 0.10 0.16; H9 2.43 -1.04 1.94; C10 1.14 2.16 1.31; C11 2.31 2.87 0.82; H12 3.26 2.30 0.83; C13 2.39 4.29 0.65; C14 1.36 5.15 1.36; C15 1.80 5.47 2.79; H16 1.05 6.11 3.29; H17 2.77 6.01 2.77; H18 1.93 4.54 3.37; O19 1.18 6.42 0.68; C20 0.01 4.44 1.34; H21 -0.78 4.99 1.87; C22 -0.03 3.01 1.44; H23 -0.92 2.58 1.94; Ru(s) -0.59 -0.48 0.02; Ru(s) 1.98 -0.63 -0.68; Ru(s) 0.66 1.73 -0.76; Ru(s) 2.02 3.98 -1.44; Ru(s) 4.08 5.11 -0.18; Ru(s) 0.68 6.37 -1.40; Ru(s) 2.75 7.47 -0.16; Ru(s) -0.65 4.11 -0.71"}}, "notes": ["Whatever has over nine atoms other than H is in a wider cell than the rest. Each energy is taken against its own cell's clean slab."], "run_times": ["a search for a fragment's poses with the learned potential PET-MAD (123 atoms): 1,113 s on 16 vCPUs (AMD EPYC).", "a search for a step's saddles with the learned potential PET-MAD (123 atoms): 1,307 s on 16 vCPUs (AMD EPYC).", "rev-vdW-DF2 search for a saddle and its ends in our DFT code, with the learned potential PET-MAD choosing the steps (123 atoms): 1,417 s on 16 vCPUs (AMD EPYC).", "rev-vdW-DF2 relaxation of a slab in our DFT code (100 atoms): 60 s on 16 vCPUs (AMD EPYC).", "rev-vdW-DF2 single point on a slab in our DFT code, with a search for lower electronic states, 3 runs (100 to 123 atoms): 44 to 1,195 s each on 16 vCPUs (AMD EPYC, Intel Xeon).", "r²SCAN+rVV10 single point on a slab in our DFT code, with a search for lower electronic states, 2 runs (100 to 123 atoms): 226 to 294 s each on 16 vCPUs (AMD EPYC).", "optB88-vdW single point on a slab in our DFT code, with a search for lower electronic states, 2 runs (100 to 123 atoms): 54 to 237 s each on 16 vCPUs (AMD EPYC, Intel Xeon).", "RPBE single point on a slab in our DFT code, with a search for lower electronic states, 2 runs (100 to 123 atoms): 59 to 63 s each on 16 vCPUs (AMD EPYC, Intel Xeon).", "searches for saddles and their ends with a learned potential, and not DFT (123 atoms): 23 s on one shared H100.", "rev-vdW-DF2 force constants of an adsorbate by finite differences in our DFT code, 4 runs (123 atoms): 1,277 to 2,898 s each on 16 vCPUs (AMD EPYC, Intel Xeon)."]}